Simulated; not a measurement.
{"material": "amorphous SiO₂/largely crystalline HfO₂ with an oxide layer of 50% C and 50% Ca", "family": "dipole layers between amorphous silica and largely crystalline hafnia", "design": {"dopant": "C", "codopant": "Ca", "share": 50}, "added_cations_1e14_per_cm2": {"C": 3.63, "Ca": 3.63}, "method": "Learned potentials made this structure. NEP89 quenched the two films, and PET-MAD relaxed them, and then, with every mass set to 25 u, melted the middle of the stack at 5000 K, held it at 3200 K for 4.5 ps, cooled it to 1400 K in 9 ps and then to 100 K, and relaxed it. r²SCAN at 500 eV (PAW, Γ point, dipole correction) then relaxed it for up to 12 steps, towards 0.12 eV/Å. Atoms tagged 0 stayed where the potentials put them, and those tagged 2 moved as one body. The undoped stacks' and crystalline oxides' values were calculated beforehand in the DFT code, with the same PAW files. A threshold shift is the vacuum step of a blank, which is the same stack with a layer of HfO₂, less this stack's. In trials with C alone, no chain of bonds joined the silica to the hafnia in 12 of 16 cells. The shift of such a cell is that of two separate faces with the oxide between them, and not of a bonded gate stack. About half of the carbon was free CO₂.", "check_against_measurements": "This method missed its check: for six elements, differences between mean shifts were 0.32 V off, where 0.25 was allowed and predicting no change gives 0.44. That supports a large change's direction, and not its size. The other quantities are unchecked. No measured shift was compared for C. No measured shift was compared for Ca.", "limits": "There is no silicon channel, gate metal or fixed charge, and the layer was put at the interface by hand. The potentials have no explicit long-range electrostatics. PET-MAD's energies favour large dipoles more than r²SCAN's do, so it probably exaggerates differences between layers. The slab's free faces can set its gap. The melt's height is fixed by an assumed volume for each oxide, which the added thickness mostly repeats.", "note": "This is one small glass. Its step scatters from glass to glass by 0.6 to 1.2 V, depending on the layer, so only the mean of many is a prediction. A state's shares are as the DFT code divides it among the atoms, and another division would give other shares.", "zero_of_the_shifts": "The blank only adds HfO₂ to HfO₂, which should shift nothing, yet its vacuum step lies 0.26 ± 0.05 V from that of the stack with no layer, for an unknown cause. So the zero of these shifts is unsure by about that much, and those from the blank were mostly more negative than the measured ones.", "threshold_shift_of_all_cells_V": {"mean": -0.777, "standard_error": 0.092, "cells": 124, "mean_from_the_stack_with_no_layer": -0.517}, "r2SCAN": {"vacuum_step_hafnia_less_silica_eV": -0.498, "slab_gap_eV": 4.087, "highest_filled_state_shares": {"Si": 0.0, "O": 0.95, "Hf": 0.05, "C": 0.0, "Ca": 0.0}, "lowest_empty_state_shares": {"Si": 0.0, "O": 0.4, "Hf": 0.6, "C": 0.0, "Ca": 0.0}, "threshold_shift_V": -1.594, "largest_force_left_eV_per_angstrom": 2.778, "dopants": {"C": {"effective_coordination_number": 2.46, "oxygen_bond_angstrom": 1.239, "share_of_its_oxygens_on_Si": 0.0, "share_of_its_oxygens_on_Hf": 0.4}, "Ca": {"effective_coordination_number": 5.22, "oxygen_bond_angstrom": 2.344, "share_of_its_oxygens_on_Si": 0.05, "share_of_its_oxygens_on_Hf": 0.8}}, "Si_O_Si_bridges": 48, "oxygens_on_one_Si": 0, "O_O_bonds": 0}, "structure_from_the_learned_potentials": {"cell_angstrom": [10.5, 10.5, 30.0], "elements": "Si O Si Si Si O O O O Si O O Si O O O O O Si O O Si O O Si Si O Si O Si O O O O Si O O Si O Si O O O Si Si O Si Si Si O Si O O O Si O O O O O O O O Si O O O O O Si O O O Hf Hf Hf Hf Hf Hf O Hf O Hf O O O O O Hf Hf O O O O Hf O O O Hf O O O O O Hf O O O O Hf Hf Hf Hf O O O O O O O O Hf O Hf O O O Hf O O O O Hf O O O O Hf O Hf O O Hf O C O O O O C C O O Ca Ca O Ca O Ca O C O O O", "tags": "11110110001110111110001100100110001001000111100100111100011001000011011112122121111121212221122221111212121121221211221111211221112211222222122211111111111111111111", "positions_angstrom": [[9.288, 8.696, 12.033], [8.799, 10.22, 12.153], [6.569, 7.673, 12.157], [2.28, 7.266, 9.715], [8.864, 7.868, 6.616], [10.138, 2.064, 12.111], [1.632, 5.986, 10.493], [5.533, 2.681, 6.953], [7.373, 4.471, 6.313], [2.384, 2.802, 9.169], [2.993, 9.491, 12.983], [9.284, 3.955, 10.604], [5.068, 4.939, 11.956], [10.433, 10.126, 8.844], [4.473, 10.05, 10.771], [8.733, 1.238, 10.04], [9.313, 8.128, 10.496], [3.218, 1.677, 9.958], [8.04, 7.483, 9.687], [9.747, 3.645, 5.664], [7.304, 3.575, 8.757], [9.928, 2.061, 6.044], [1.973, 6.889, 12.969], [0.307, 8.757, 12.615], [4.35, 5.27, 9.073], [6.373, 3.944, 7.464], [2.309, 8.42, 10.835], [0.784, 9.171, 7.832], [3.167, 4.187, 8.954], [1.974, 5.558, 12.029], [0.864, 4.409, 12.345], [6.188, 0.344, 5.934], [8.029, 0.079, 7.78], [1.421, 7.861, 8.517], [0.123, 3.387, 11.298], [2.064, 2.247, 7.705], [4.922, 0.519, 8.287], [5.932, 2.026, 12.129], [10.311, 8.581, 6.695], [8.949, 4.845, 6.446], [3.718, 6.763, 9.152], [0.029, 0.102, 15.62], [5.934, 6.193, 12.532], [8.525, 4.513, 9.303], [4.598, 0.858, 9.832], [1.906, 10.106, 7.149], [2.13, 1.106, 6.572], [8.805, 1.236, 11.66], [5.07, 1.144, 6.787], [5.334, 5.141, 7.804], [4.482, 9.92, 12.401], [5.547, 8.76, 12.78], [5.696, 1.839, 10.538], [7.936, 5.896, 9.856], [7.746, 10.481, 6.174], [3.649, 1.097, 5.988], [9.071, 6.394, 5.941], [5.252, 4.91, 10.367], [5.55, 3.54, 12.685], [9.815, 1.931, 7.673], [0.899, 1.515, 5.573], [5.033, 0.895, 12.92], [9.45, 4.824, 8.003], [9.256, 0.728, 8.612], [8.181, 7.773, 8.101], [7.981, 8.925, 5.734], [3.473, 4.987, 12.231], [7.52, 1.915, 12.373], [8.751, 1.072, 5.457], [1.886, 8.431, 12.401], [6.716, 7.96, 10.539], [1.09, 3.031, 10.075], [8.492, 9.12, 20.516], [7.045, 9.15, 24.114], [3.178, 4.526, 20.505], [8.795, 6.566, 23.015], [5.292, 1.314, 23.013], [10.417, 2.424, 20.09], [5.293, 6.563, 23.016], [7.069, 2.627, 19.425], [7.134, 0.246, 20.337], [7.124, 5.629, 18.979], [5.121, 2.518, 18.884], [4.419, 5.966, 16.65], [1.792, 10.445, 24.484], [9.14, 3.946, 20.507], [0.048, 5.157, 22.536], [2.018, 6.247, 20.924], [0.044, 9.153, 24.115], [1.793, 6.564, 23.02], [0.04, 10.406, 22.531], [7.34, 10.023, 15.872], [1.448, 1.158, 20.876], [3.542, 10.402, 22.529], [0.044, 3.9, 24.117], [7.045, 2.427, 22.725], [1.791, 2.751, 24.54], [5.488, 6.587, 20.931], [7.168, 4.438, 20.525], [7.364, 0.136, 18.326], [8.61, 6.384, 20.972], [8.795, 8.002, 24.542], [5.889, 2.036, 16.827], [5.293, 10.443, 24.485], [7.116, 7.61, 20.126], [0.045, 7.683, 22.725], [7.688, 4.524, 16.36], [5.157, 4.013, 20.387], [8.792, 10.443, 24.489], [3.34, 0.556, 20.303], [8.795, 1.315, 23.014], [3.544, 9.15, 24.113], [0.086, 9.488, 20.249], [1.793, 8.004, 24.543], [5.835, 9.145, 20.206], [9.394, 7.568, 16.428], [7.046, 10.4, 22.529], [3.543, 7.676, 22.727], [2.267, 9.41, 19.952], [4.419, 4.021, 17.62], [10.035, 5.574, 18.327], [5.739, 0.024, 16.942], [0.043, 2.434, 22.722], [8.376, 6.05, 17.396], [1.238, 3.997, 20.189], [7.044, 7.677, 22.726], [8.79, 5.192, 24.486], [10.496, 5.657, 20.326], [4.176, 9.739, 15.798], [8.952, 1.15, 20.89], [5.294, 2.751, 24.539], [3.54, 5.15, 22.533], [8.626, 9.275, 17.181], [4.638, 8.652, 17.643], [7.041, 5.151, 22.531], [3.543, 2.428, 22.725], [5.292, 5.192, 24.489], [3.542, 3.899, 24.116], [8.795, 2.751, 24.542], [1.791, 1.316, 23.011], [10.238, 9.738, 18.321], [5.294, 8.002, 24.54], [7.044, 3.898, 24.114], [1.793, 5.194, 24.496], [3.772, 8.876, 16.699], [3.256, 2.564, 19.739], [1.314, 5.515, 15.932], [3.472, 5.731, 18.694], [0.231, 7.622, 19.816], [1.02, 0.684, 15.821], [2.088, 4.811, 15.443], [1.995, 1.279, 15.98], [10.145, 2.16, 18.262], [5.658, 4.014, 15.662], [8.18, 2.452, 17.424], [2.631, 8.371, 16.675], [3.849, 7.822, 19.866], [7.534, 7.886, 18.125], [0.834, 7.505, 17.609], [4.428, 0.629, 18.54], [4.119, 5.292, 17.642], [8.097, 7.814, 12.759], [5.307, 1.197, 20.901], [2.861, 4.105, 14.949]]}, "structure_after_r2SCAN": {"cell_angstrom": [10.5, 10.5, 30.0], "elements": "Si O Si Si Si O O O O Si O O Si O O O O O Si O O Si O O Si Si O Si O Si O O O O Si O O Si O Si O O O Si Si O Si Si Si O Si O O O Si O O O O O O O O Si O O O O O Si O O O Hf Hf Hf Hf Hf Hf O Hf O Hf O O O O O Hf Hf O O O O Hf O O O Hf O O O O O Hf O O O O Hf Hf Hf Hf O O O O O O O O Hf O Hf O O O Hf O O O O Hf O O O O Hf O Hf O O Hf O C O O O O C C O O Ca Ca O Ca O Ca O C O O O", "tags": "11110110001110111110001100100110001001000111100100111100011001000011011112122121111121212221122221111212121121221211221111211221112211222222122211111111111111111111", "positions_angstrom": [[9.324, 8.67, 12.018], [8.824, 10.191, 12.055], [6.605, 7.685, 12.138], [2.287, 7.275, 9.723], [8.864, 7.868, 6.616], [10.162, 2.063, 12.099], [1.669, 5.989, 10.517], [5.533, 2.681, 6.953], [7.373, 4.471, 6.313], [2.384, 2.802, 9.169], [2.989, 9.537, 12.962], [9.31, 3.98, 10.607], [5.087, 4.97, 11.944], [10.433, 10.126, 8.844], [4.484, 10.073, 10.812], [8.748, 1.276, 10.024], [9.36, 8.07, 10.486], [3.233, 1.688, 9.955], [8.064, 7.47, 9.686], [9.747, 3.645, 5.664], [7.304, 3.575, 8.757], [9.928, 2.061, 6.044], [2.012, 6.915, 12.966], [0.33, 8.763, 12.608], [4.35, 5.27, 9.073], [6.373, 3.944, 7.464], [2.312, 8.434, 10.829], [0.784, 9.171, 7.832], [3.167, 4.187, 8.954], [2.003, 5.572, 12.063], [0.909, 4.4, 12.338], [6.188, 0.344, 5.934], [8.029, 0.079, 7.78], [1.421, 7.861, 8.517], [0.146, 3.393, 11.301], [2.064, 2.247, 7.705], [4.922, 0.519, 8.287], [5.985, 2.032, 12.06], [10.311, 8.581, 6.695], [8.949, 4.845, 6.446], [3.718, 6.763, 9.152], [-0.117, 0.974, 15.499], [5.985, 6.195, 12.518], [8.528, 4.508, 9.307], [4.606, 0.848, 9.843], [1.906, 10.106, 7.149], [2.13, 1.106, 6.572], [8.844, 1.224, 11.643], [5.07, 1.144, 6.787], [5.334, 5.141, 7.804], [4.507, 9.947, 12.473], [5.574, 8.756, 12.729], [5.737, 1.844, 10.478], [7.922, 5.886, 9.844], [7.746, 10.481, 6.174], [3.649, 1.097, 5.988], [9.071, 6.394, 5.941], [5.247, 4.941, 10.361], [5.685, 3.577, 12.574], [9.815, 1.931, 7.673], [0.899, 1.515, 5.573], [5.092, 0.946, 12.877], [9.45, 4.824, 8.003], [9.256, 0.728, 8.612], [8.181, 7.773, 8.101], [7.981, 8.925, 5.734], [3.504, 4.979, 12.29], [7.564, 1.908, 12.36], [8.751, 1.072, 5.457], [1.913, 8.454, 12.405], [6.751, 7.976, 10.521], [1.082, 3.022, 10.057], [9.298, 9.158, 19.706], [7.872, 9.166, 23.294], [4.02, 4.572, 19.684], [9.622, 6.582, 22.195], [6.119, 1.331, 22.192], [11.264, 2.477, 19.334], [6.12, 6.58, 22.196], [7.923, 2.651, 18.622], [7.954, 0.271, 19.506], [7.988, 5.65, 18.147], [5.969, 2.562, 18.099], [5.037, 5.961, 15.738], [2.619, 10.461, 23.663], [9.984, 3.981, 19.67], [0.875, 5.174, 21.715], [2.864, 6.29, 20.098], [0.871, 9.169, 23.294], [2.62, 6.581, 22.199], [0.867, 10.423, 21.71], [7.976, 9.898, 15.024], [2.262, 1.19, 20.061], [4.368, 10.418, 21.708], [0.871, 3.917, 23.296], [7.872, 2.444, 21.904], [2.618, 2.767, 23.72], [6.315, 6.613, 20.095], [8.001, 4.478, 19.707], [8.163, 0.185, 17.473], [9.435, 6.402, 20.148], [9.622, 8.018, 23.721], [6.721, 2.087, 16.031], [6.12, 10.459, 23.665], [7.948, 7.635, 19.299], [0.872, 7.699, 21.904], [8.559, 4.579, 15.552], [6.001, 4.037, 19.604], [9.618, 10.46, 23.669], [4.16, 0.607, 19.478], [9.622, 1.331, 22.194], [4.371, 9.167, 23.293], [0.886, 9.549, 19.475], [2.62, 8.021, 23.723], [6.66, 9.173, 19.334], [10.232, 7.659, 15.591], [7.872, 10.417, 21.709], [4.37, 7.693, 21.907], [3.089, 9.468, 19.096], [5.361, 4.135, 16.9], [10.895, 5.677, 17.514], [6.486, 0.093, 16.114], [0.87, 2.451, 21.901], [9.236, 6.117, 16.565], [2.073, 4.027, 19.41], [7.872, 7.694, 21.905], [9.618, 5.209, 23.666], [11.336, 5.708, 19.515], [4.777, 9.983, 14.996], [9.802, 1.161, 20.059], [6.121, 2.767, 23.718], [4.367, 5.166, 21.713], [9.385, 9.361, 16.322], [5.325, 8.725, 16.71], [7.868, 5.168, 21.71], [4.37, 2.444, 21.905], [6.118, 5.208, 23.668], [4.369, 3.915, 23.296], [9.622, 2.768, 23.722], [2.618, 1.333, 22.19], [11.036, 9.726, 17.527], [6.121, 8.018, 23.719], [7.871, 3.915, 23.294], [2.62, 5.21, 23.675], [4.429, 8.996, 15.802], [4.087, 2.612, 18.918], [2.123, 4.365, 15.265], [4.224, 5.787, 17.856], [1.05, 7.685, 19.085], [0.935, 1.241, 16.124], [3.0, 3.668, 14.955], [2.135, 1.254, 16.096], [11.007, 2.144, 17.479], [6.5, 4.098, 14.918], [9.006, 2.494, 16.58], [3.338, 8.406, 15.735], [4.666, 7.86, 19.039], [8.373, 7.923, 17.307], [1.628, 7.653, 16.881], [5.262, 0.675, 17.742], [4.879, 5.351, 16.806], [8.133, 7.784, 12.734], [6.137, 1.231, 20.078], [3.908, 2.997, 14.642]]}, "run_times": ["melt and quench of 2 cells with the learned potential PET-MAD, 64 runs (164 atoms): 2,156 to 4,932 s each on 4 vCPUs (AMD EPYC, Intel Xeon).", "r²SCAN relaxation, 125 runs (164 atoms): 141 to 1,114 s each on 16 vCPUs (AMD EPYC, Intel Xeon).", "HSE06 single point, 4 runs (164 atoms): 451 to 696 s each on 16 vCPUs (AMD EPYC)."]}